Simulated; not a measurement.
{"formula": "Zn2VN3", "space_group": "Cmc2_1", "property": "point defect", "of": {"defect": "Mo on V's site"}, "method": {"name": "DD-RSH-CAM supercell at one k-point, with the atoms held where r²SCAN left them after a search in PBEsol, and corrected for its size", "program": "Our DFT code for the hybrid's energies, with VASP 6.6.1 for the search and the defect's orbitals, our DFT code for the band gap and the permittivities, and pydefect 0.10.1 for the correction", "known_error": "Seventeen donors' levels were 0.19 eV from measured ones on average, but the six deeper than 0.1 eV were 0.4 off and the worst 1.7. Those checks against measurement, and any on this hybrid's levels in the notes, took its energies from VASP, and weren't repeated with our DFT code's, which are used here."}, "notes": ["Charges from +1 to −1 were calculated, in a supercell of 72 atoms whose images lie 9.5 Å apart. There, at one mean-value k-point, away from Γ, VASP relaxed ten defect structures with PBEsol, and then, with r²SCAN, the best at each charge that the defect held. A relaxation stops, often at its first step in the second functional, once it is predicted to gain under 4 meV more in the first or 8 meV in the second, and that gain is counted. One that runs out of steps may have up to 50 meV left. The size correction (after Kumagai and Oba) uses a static permittivity of 14.6 to 17.3 by axis.", "Only the nearest neighbours are listed, so longer bonds may be left out.", "The remaining notes are on the crystal's structure and ground state.", "The gap in r²SCAN is typically 20 to 30% too narrow, by our tests."], "caution": "Some of these results are doubtful; see the notes after them.", "structure": {"cell": {"a": 9.475, "b": 5.555, "c": 5.225}, "sites": [["Zn", "8b", 0.1665, 0.1642, 0], ["V", "4a", 0, 0.337, 0.4885], ["N", "4a", 0, 0.3548, 0.8453], ["N", "8b", 0.1524, 0.1803, 0.3869]], "relaxed_in": "r²SCAN", "starting_structure": "a calculated one from the Materials Project"}, "values": {"host_band_gap_eV": 2.76, "stable_charges": [1, 0], "further_charges_may_be_stable": true, "transition_levels": [{"charges": "+1/0", "above_valence_band_eV": 2.35, "below_conduction_band_eV": 0.41}]}, "ground_state": {"method": "r²SCAN", "program": "our DFT code", "energy_above_hull_meV_per_atom": 0, "magnetic_order": "none"}, "notes_on_the_results": {"notes": ["VASP then ran DD-RSH-CAM on two of the defect's structures and on the perfect cell, with the atoms held. Those are the states that were stable in r²SCAN or might become so, with any other spin that lay lowest in PBEsol but that neither of the two could hold, and the hybrid hasn't tested any other charge. The valence-band top is the perfect cell's highest level, moved by r²SCAN's step from its k-point to the true top, and the gap of 2.8 eV is DD-RSH-CAM's by our DFT code. DD-RSH-CAM's share of exact exchange falls from 100% at short range to 12% at long range, which is the inverse of the crystal's electronic permittivity, and is half way between at 0.3 Å. Where a band edge is made of d levels whose shell isn't full, DD-RSH-CAM's gap can be far too wide: by 1 to 3 eV in the monoxides from MnO to NiO (Liu et al., 2020, J. Phys.: Condens. Matter 32, 015502). In our tests it is 0.7 eV too wide in TiO₂, whose shell is empty, and in LiCoO₂, whose cobalt has no moment, it is 6.5 eV where HSE06 gives 4.2. Our DFT code then ran each of VASP's DD-RSH-CAM supercells again, with its own PAW files, starting from VASP's spins, and sought no other spin. The hybrid's energies and forces, the potentials for its size corrections and the perfect cell's levels are all our DFT code's. VASP's runs give only the shapes and heights of the defect's orbitals, which decide whether a state counts, and the atoms' shares of the spin.", "As the Fermi level rises through the gap, the defect's charge goes from +1 to 0. (+1/0) lies 2.35 eV above the valence-band top and 0.41 eV below the conduction-band bottom. No negative state was found to be stable in the gap (but no starting structure put a second electron into the first one's distortion).", "Counting from the valence-band top, the study from r²SCAN's energies, in HSE06's gap of 2.3 eV, has (+1/0) at 2.27 eV. That puts (+1/0) 0.08 eV below HSE06's conduction-band bottom. That study's energy at a charge of 0 isn't plain r²SCAN's, whose self-interaction tends to spread a carrier. The trapped electron's energy is taken from its orbital, as calculated in the same structure without that carrier. Not all of that study's levels are settled. That study's figures are by VASP.", "At a charge of +1, it has 4 N at 1.82 to 1.90 Å, where V had 4 N at 1.77 to 1.87 Å. At a charge of 0, with one unpaired electron and 77% of the atoms' spin on one V, it has 4 N at 1.85 to 1.95 Å, where V had 4 N at 1.77 to 1.87 Å.", "At a charge of 0, DD-RSH-CAM leaves a force of 2.4 eV/Å, net of any in the perfect cell, on an atom, so that state might gain up to some tenths of an eV by relaxing.", "Where Mo has a partly filled d or f shell, its levels are less sure, since its structures and spins come from semilocal functionals, and a hybrid too can misplace such a shell. At a charge of −1 the extra electrons spread widely from each of the search's usual starting structures that settled in PBEsol, whose conduction band lies too low. So four distorted starting structures were relaxed again at a k-point where that band lies 0.26 eV higher. None gave a settled structure with those electrons localised in the gap. A DX centre isn't ruled out."]}, "run_times": {"this_property": ["Our DFT code, r²SCAN DFPT permittivity and Born charges with their ground state (12 atoms, 5×5×5 k-mesh, further k-points of its own for the field's response): 53 s on 4 vCPUs (Intel Xeon Platinum 8259CL).", "Our DFT code, RPA@r²SCAN dielectric matrix at one q-point with its ground state (12 atoms, 4 k-points, 1,234 empty bands, 150 eV screening cutoff): 16 s on 16 vCPUs (AMD EPYC).", "Our DFT code, DD-RSH-CAM single point (12 atoms, 5×5×5 k-mesh): 47 s on 16 vCPUs (AMD EPYC).", "Our DFT code, DD-RSH-CAM's screened stand-in single point with band energies (12 atoms, 5×5×5 k-mesh, bands at 5 k-points): 1.8 min on 16 vCPUs (AMD EPYC).", "Our DFT code, r²SCAN single point (12 atoms, 72 k-points): 14 s on 4 vCPUs (Intel Xeon).", "Our DFT code, HSE06 single point with band energies (12 atoms, 5×5×5 k-mesh, bands at 5 k-points): 86 s on 16 vCPUs (AMD EPYC).", "Our DFT code, r²SCAN single point with band energies (12 atoms, 126 k-points, bands at 4 k-points): 11 s on 4 vCPUs (Intel Xeon 6975P-C).", "Our DFT code, r²SCAN DFPT Γ-point phonons, permittivity and Born charges with their ground state (12 atoms, 5×5×5 k-mesh, further k-points of its own for the field's response): 2.1 min on 4 vCPUs (Intel Xeon 6975P-C).", "pydefect, finite-size charge corrections, 15 runs: 2 to 3 s each on 4 vCPUs, summing to 34 s.", "Our DFT code, DD-RSH-CAM single point of a supercell, 3 runs (72 atoms, 1 k-point): from 4.9 min to 7.7 min on 4 vCPUs (Intel Xeon), summing to 20 min.", "Its runs, timed or not, include those on the perfect crystal, and the semilocal search for the defect's structures."]}}